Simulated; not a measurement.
{"formula": "Na3AlH6", "space_group": "Fm-3m", "property": "surface energy and band edges", "of": {"face": "(3 1 1)", "termination": "half a plane of Na, with H at 0.41 Å beneath it as cut"}, "method": {"name": "r²SCAN on a slab", "program": "dft"}, "notes": ["The cut leaves half of one plane on each side, and a face that ends in a whole plane can have very different values.", "The cut breaks 34.7 Na–H (2.11 to 2.72 Å) and 4.1 Al–H (1.74 Å) bonds per nm², for the two new faces together.", "The slab is bare and stoichiometric. A learned potential (PET-OMat) chose its cut and starting positions, from which r²SCAN relaxed it, with its middle held.", "The remaining notes are on the crystal's structure and ground state.", "The gap in r²SCAN is typically 20 to 30% too narrow, by our tests."], "caution": "Some of these results are doubtful; see the notes after them.", "structure": {"cell": {"a": 7.686}, "sites": [["Na", "4a", 0, 0, 0], ["Na", "8c", 0.25, 0.25, 0.25], ["Al", "4b", 0.5, 0.5, 0.5], ["H", "24e", 0.2742, 0, 0]], "relaxed_in": "r²SCAN", "starting_structure": "a calculated one from the Materials Cloud three-dimensional crystals database, as copied in the data set Massive Atomic Diversity", "slab": {"atoms": 160, "thickness_A": 18.5, "surface_cell": {"a": 9.41, "b": 10.87, "gamma": 73.2}}}, "values": {"surface_energy_J_per_m2": null, "ionisation_energy_eV": null, "electron_affinity_eV": null}, "ground_state": {"method": "r²SCAN", "program": "dft", "energy_above_hull_meV_per_atom": 34, "magnetic_order": "none"}, "notes_on_the_results": {"notes": ["More than 3.5 Å below the face, neighbouring atoms move 1.7 Å against each other as the slab relaxes, so it may no longer be a piece of this crystal. So its figures are unreliable, and none is given as a value.", "The remaining notes are on the crystal's structure and ground state.", "The crystal lies 34 meV per atom above another structure of this formula, a measured one (COD 1521855) in space group P2_1/c."], "on_the_method": {"known_error": "None applies, since it gives no value."}}, "run_times": {"this_property": ["The learned potential PET-OMat, first guess at the structure, which DFT may not use (10 atoms): 9 s on 4 vCPUs (AMD EPYC).", "The learned potential PET-OMat, screening and relaxations of candidate slabs, 3 runs (at most 128 atoms): from 2.9 min (1 face) to 10 min (7 faces) on 16 vCPUs (AMD EPYC), summing to 18 min.", "r²SCAN single point, 8 runs: from 8 s (20 atoms, 63 k-points) to 62 s (50 atoms, 16 k-points, cell with vacuum) on 4 vCPUs (Intel Xeon), summing to 2.7 min.", "r²SCAN single point, 9 runs (cell with vacuum): from 6 s (60 atoms, 9 k-points) to 42 s (160 atoms, 6 k-points) on 16 vCPUs, summing to 3.2 min.", "r²SCAN relaxation in a fixed cell (30 atoms, 9 k-points, cell with vacuum, 4 steps): 17 s on 4 vCPUs (Intel Xeon).", "r²SCAN relaxation in a fixed cell, 9 runs (cell with vacuum): from 8 s (50 atoms, 9 k-points, 5 steps) to 7.7 min (160 atoms, 4 k-points, 23 steps) on 16 vCPUs, summing to 11 min.", "r²SCAN single point with band energies, 5 runs (cell with vacuum): from 9 s (50 atoms, 16 k-points, bands at 17 k-points) to 1.8 min (160 atoms, 6 k-points, bands at 14 k-points) on 16 vCPUs, summing to 4.0 min.", "r²SCAN single point with band energies (10 atoms, 4×4×4 k-mesh, bands at 1 k-point): 4 s on 4 vCPUs (Intel Xeon).", "HSE06 single point, 2 runs: 5 s (10 atoms, 4×4×4 k-mesh) and 14 s (30 atoms, 9 k-points, cell with vacuum) on 16 vCPUs.", "Together these used 10 vCPU-hours.", "These runs were for 5 cuts of its faces together."]}}